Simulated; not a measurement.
{"formula": "Ag2AuZn8", "space_group": "C2/m", "property": "Mössbauer parameters", "of": {"nucleus": "197Au"}, "method": {"name": "r²SCAN", "program": "dft", "known_error": "Those of linear gold(I) were 11 to 38% too small, and those of square-planar gold(III) up to 1.9 mm/s off, most of all where the measured one is near zero."}, "notes": ["Spin–orbit coupling is left out, which can move the gradients at and beside Au. In our tests it moved some heavy elements' by next to nothing, and Bi's in Bi₂Se₃ by over half.", "The line was fitted to shifts from −1.47 to +2.45 mm/s, so one outside that range may be further off."], "structure": {"cell": {"a": 6.466, "b": 12.181, "c": 4.906, "beta": 113.35}, "sites": [["Ag", "4g", 0, 0.3023, 0], ["Au", "2c", 0, 0, 0.5], ["Zn", "4h", 0, 0.2192, 0.5], ["Zn", "4i", 0.4349, 0, 0.7271], ["Zn", "8j", 0.2146, 0.1134, 0.2239]], "relaxed_in": "r²SCAN", "starting_structure": "a calculated one from the Alexandria database"}, "values": {"sites": {"Au": {"isomer_shift_mm_per_s": null, "quadrupole_splitting_mm_per_s": 2.84, "Vzz_1e21_V_per_m2": 25.8, "asymmetry": 0.49, "Vzz_axis": "at 56° to its shortest bond (to Zn)"}}}, "ground_state": {"method": "r²SCAN", "program": "dft", "energy_above_hull_meV_per_atom": 102, "magnetic_order": "none"}, "notes_on_the_results": {"notes": ["The parameters are for atoms at rest. Velocities are for the γ ray of 77.3 keV. The splitting has the sign of eQVzz, for the ground level's tabulated quadrupole moment Q of +547 mb (Stone, IAEA, INDC(NDS)-0833, 2021).", "At Au the isomer shift comes out as +3.54 mm/s.", "By Löwdin's projections in the DFT code, Au's d orbitals hold 9.79 electrons, and dxy + dx²−y² − (dxz + dyz)/2 − dz² is −0.05, with z along the axis of Vzz. These counts move charge from anions to cations, so they compare only between sites with like neighbours, and to about 0.03 electron. A positive imbalance makes Vzz more positive, but uneven p orbitals, which aren't counted, often outweigh it.", "The isomer shift is against a source in Pt, from the density at the nucleus by a straight line that is fitted to the measured shifts of 12 sites. It misses those by nearly a fifth of their range, so the shift isn't given as a value."]}, "run_times": {"this_property": ["r²SCAN single point with electric field gradients (11 atoms, 1,120 k-points): 52 s on 4 vCPUs (Intel Xeon).", "r²SCAN single point with electric field gradients on a coarser k-mesh as a check (11 atoms, 576 k-points): 47 s on 4 vCPUs (Intel Xeon).", "r²SCAN single point (11 atoms, 576 k-points): 12 s on 16 vCPUs (AMD EPYC).", "Together these used 9.8 vCPU-minutes."]}}